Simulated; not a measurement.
{"formula": "CeIr3", "space_group": "R-3m", "property": "magnetic moments under pressure", "method": {"name": "r²SCAN, from cells of slightly less and more volume with the shape and atoms relaxed, at 0 K", "program": "dft", "known_error": "In our tests of r²SCAN on three strongly magnetic metals, the net moment's fall with pressure was within 12% of the measured one in two of them, but three times too small in YFe₂, and in 29 crystals whose d ln m/d ln V was 1 or more, another meta-GGA found no magnetic order in half, and typically differed by a factor of two in the rest."}, "notes": ["The values leave out spin–orbit coupling.", "The remaining notes are on the crystal's structure and ground state.", "r²SCAN leaves the 4f electron of trivalent Ce at the Fermi level, which can make an insulator a metal. A partly filled 4f shell has several states in r²SCAN, and a calculation can end in one that is up to 0.1 eV per atom above the lowest."], "caution": "Some of these results are doubtful; see the notes after them.", "values": {"log_moment_slope_with_log_volume": 9.25, "hydrostatic_bulk_modulus_GPa": 226}, "structure": {"cell": {"a": 5.291, "c": 26.413}, "sites": [["Ce", "3a", 0, 0, 0], ["Ce", "6c", 0, 0, 0.1384], ["Ir", "3b", 0, 0, 0.5], ["Ir", "6c", 0, 0, 0.3333], ["Ir", "18h", 0.1663, 0.8337, 0.2511]], "relaxed_in": "r²SCAN", "starting_structure": "a measured one from the Crystallography Open Database"}, "ground_state": {"method": "r²SCAN", "program": "dft", "energy_above_hull_meV_per_atom": 0, "magnetic_order": "ferromagnetic", "kind_of_order_is_decided_in_this_method": false}, "notes_on_the_results": {"notes": ["With 2% less and more volume (steps of 0.02 in ln V), and the shape and atoms relaxed, in the same magnetic order, the pressure changes by +4.75 and −4.29 GPa, which is a bulk modulus of 226 GPa. Each 1% of volume changes a by 0.33% and c by 0.34%.", "The integral of the spin density's size, which is 0.06 μB per atom, changes by −18.18% when squeezed and by +18.81% when stretched, so d ln m/d ln V is 9.25. The net moment changes by −0.013 and +0.013 μB per formula unit.", "Its elastic constants didn't settle whether the structure is mechanically stable, and these results are for it with its symmetry kept.", "The remaining notes are on the crystal's structure and ground state.", "The magnetic order is undecided, since the lowest states are too close to rank with confidence. DFT often gives a metal weak moments that the real one lacks, so this one's may not be real."]}, "run_times": {"this_property": ["r²SCAN relaxation in a fixed cell, 5 runs (12 atoms, 500 k-points, spin-polarised): from 2.1 min to 2.7 min (both of those: 3 steps) on 16 vCPUs (AMD EPYC), summing to 12 min."]}}